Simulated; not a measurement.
{"formula": "MgZrCuAu", "space_group": "F-43m", "property": "Mössbauer parameters", "of": {"nucleus": "197Au"}, "method": {"name": "r²SCAN", "program": "dft", "known_error": "In our tests on ten salts, and no alloy, its splittings missed the measured ones by 0.4 mm/s on average, and by as much where they were small."}, "notes": ["The parameters are for atoms at rest. They are calculated with harder PAW data than usual. Velocities are for the γ ray of 77.3 keV.", "The line was fitted to shifts from −1.47 to +2.45 mm/s, so one outside that range may be further off.", "The values leave out spin–orbit coupling."], "values": {"sites": {"Au": {"isomer_shift_mm_per_s": null, "quadrupole_splitting_mm_per_s": 0}}}, "structure": {"cell": {"a": 6.534}, "sites": [["Mg", "4a", 0, 0, 0], ["Zr", "4b", 0.5, 0.5, 0.5], ["Cu", "4c", 0.25, 0.25, 0.25], ["Au", "4d", 0.75, 0.75, 0.75]], "relaxed_in": "r²SCAN", "starting_structure": "a calculated one from the Open Quantum Materials Database"}, "ground_state": {"method": "r²SCAN", "program": "dft", "energy_above_hull_meV_per_atom": 4, "magnetic_order": "none"}, "notes_on_the_results": {"notes": ["At Au the isomer shift comes out as +5.80 mm/s.", "By Löwdin's projections, Au's d orbitals hold 9.59 electrons. These counts move charge from anions to cations, so they compare only between sites with like neighbours, and to about 0.03 electron.", "The isomer shift is against a source in Pt, from the density at the nucleus by a straight line that is fitted to the measured shifts of 12 sites. It misses those by nearly a fifth of their range, so the shift isn't given as a value."]}, "run_times": {"this_property": ["r²SCAN single point with electric field gradients, 2 runs (4 atoms, 800 eV cutoff): 40 s (18×18×18 k-mesh) and 63 s (24×24×24 k-mesh) on 4 vCPUs (AMD EPYC).", "r²SCAN single point (4 atoms, 15×15×15 k-mesh): 17 s on 4 vCPUs (AMD EPYC).", "Together these used 8.0 vCPU-minutes."]}}